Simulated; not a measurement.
{"formula": "Mn2Ir", "space_group": "Cmcm", "property": "surface energy and work function", "of": {"face": "(0 1 0)", "termination": "Mn, with Ir at 0.09 Å beneath it as cut"}, "method": {"name": "r²SCAN on a slab", "program": "dft", "known_error": "In our r²SCAN tests on four faces of Fe and Ni, work functions were 0.25 to 1.0 eV too low, and Fe's mean surface energy matched measurement; other magnets' are untested."}, "notes": ["The slab was started in the crystal's magnetic order, and no other was tried at the face.", "The surface stress is rough: in our test on one face of a metal, it went from 0.8 to 1.9 N/m with the mesh and the thickness.", "The moments are sizes, for each element's outermost atoms, however deep those lie. Each is within a sphere whose radius is about 0.4 of its atom's shortest bond, so a change in that bond at the face changes the value by that alone.", "The cut breaks 28.1 Mn–Ir (2.67 Å), 14.1 Ir–Ir (2.75 Å) and 14.1 Mn–Mn (2.63 Å) bonds per nm², for the two new faces together.", "The slab is bare and stoichiometric. A learned potential (PET-OMat) chose its cut and starting positions, from which r²SCAN relaxed it. A reconstruction may have been missed, and no other thickness was tried.", "The values leave out spin–orbit coupling.", "The remaining notes are on the crystal's structure and ground state.", "r²SCAN can give a metal moments that are too large, or that the real one lacks, and can choose the wrong order.", "r²SCAN's large moments on Mn made several metals' volumes over 5% too large in our tests."], "caution": "The crystal's structure or ground state is in some doubt; see the notes after the results.", "structure": {"cell": {"a": 3.748, "b": 11.653, "c": 3.797}, "sites": [["Mn", "4c", 0, 0.0782, 0.25], ["Mn", "4c", 0, 0.7531, 0.25], ["Ir", "4c", 0, 0.4144, 0.25]], "relaxed_in": "r²SCAN", "starting_structure": "a calculated one from the Alexandria database", "slab": {"atoms": 12, "thickness_A": 11.7, "surface_cell": {"a": 3.75, "b": 3.8, "gamma": 90.0}}}, "values": {"surface_energy_J_per_m2": 2.32, "work_function_eV": 4.42, "tensile_surface_stress_averaged_over_directions_N_per_m": 2.3, "outer_atoms_move_out_from_slab_middle_A": {"Mn": 0.15}, "moment_within_spheres_of_topmost_atoms_μB": {"Mn": 4.14}, "their_moment_within_spheres_in_the_crystal_μB": {"Mn": 3.58}}, "ground_state": {"method": "r²SCAN", "program": "dft", "energy_above_hull_meV_per_atom": 12, "magnetic_order": "antiferromagnetic"}, "notes_on_the_results": {"notes": ["The remaining notes are on the crystal's structure and ground state.", "The crystal lies 12 meV per atom above another structure of this formula, one from our own calculations in space group Cmmm."]}, "run_times": {"this_property": ["The learned potential PET-OMat, first guess at the structure, which DFT may not use (6 atoms): 8 s on 4 vCPUs (AMD EPYC).", "The learned potential PET-OMat, screening and relaxations of candidate slabs, 3 runs (at most 96 atoms): from 17 s (1 face) to 2.7 min (13 faces) on 16 vCPUs, summing to 3.6 min.", "r²SCAN relaxation in a fixed cell, 3 runs (spin-polarised, cell with vacuum, 5 steps): from 41 s (12 atoms, 100 k-points) to 1.8 min (30 atoms, 35 k-points) on 16 vCPUs (AMD EPYC), summing to 3.5 min.", "r²SCAN single point, 6 runs (spin-polarised): from 31 s (12 atoms, 225 k-points, cell with vacuum) to 2.4 min (30 atoms, 88 k-points, cell with vacuum) on 16 vCPUs (AMD EPYC), summing to 6.3 min.", "Together these used 3.6 vCPU-hours.", "These runs were for 3 cuts of its faces together."]}}